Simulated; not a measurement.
{"formula": "PtAuSb4", "space_group": "P2_1/c", "property": "electric field gradients and quadrupole couplings", "method": {"name": "r²SCAN", "program": "dft", "known_error": "These runs use's own PAW data, which differ from the ground state's."}, "notes": ["The gradients are for atoms at rest. Vzz is the tensor's principal value of largest size. A coupling is the size of eQVzz/h, for the isotope's tabulated quadrupole moment Q (Stone, IAEA, INDC(NDS)-0833, 2021). A site's number counts its element's sites in the structure's order.", "Spin–orbit coupling is left out, which can move the gradients at and beside Pt, Au and Sb. In our tests it moved some heavy elements' by next to nothing, and Bi's in Bi₂Se₃ by over half.", "We haven't compared a gradient at Pt with measurement, so the known error doesn't cover it."], "caution": "Some of these results are doubtful; see the notes after them.", "values": {"sites": {"Pt": {"Vzz_1e21_V_per_m2": -4.75, "asymmetry": 0.31}, "Au": {"Vzz_1e21_V_per_m2": -1.84, "asymmetry": 0.8, "Vzz_axis": "at 55° to its shortest bond (to Sb)", "isotope": "197Au", "quadrupole_coupling_size_MHz": 24.3, "highest_NQR_line_MHz": 13.4}, "Sb1": {"Vzz_1e21_V_per_m2": -5.87, "asymmetry": 0.58, "isotope": "121Sb", "quadrupole_coupling_size_MHz": 77.1, "highest_NQR_line_MHz": 21.9}, "Sb2": {"Vzz_1e21_V_per_m2": 5.88, "asymmetry": 0.95, "isotope": "121Sb", "quadrupole_coupling_size_MHz": 77.2, "highest_NQR_line_MHz": 20.6}}}, "structure": {"cell": {"a": 6.622, "b": 6.623, "c": 6.619, "beta": 90.23}, "sites": [["Pt", "2a", 0, 0, 0], ["Au", "2d", 0.5, 0, 0.5], ["Sb", "4e", 0.1165, 0.1281, 0.3716], ["Sb", "4e", 0.3684, 0.621, 0.3803]], "relaxed_in": "r²SCAN", "starting_structure": "a calculated one from the Alexandria database"}, "ground_state": {"method": "r²SCAN", "program": "dft", "energy_above_hull_meV_per_atom": 13, "magnetic_order": "none"}, "notes_on_the_results": {"notes": ["At Au, a coarser mesh of k-points changes the gradient by 15%.", "By Löwdin's projections in the DFT code, Au's d orbitals hold 9.53 electrons, and dxy + dx²−y² − (dxz + dyz)/2 − dz² is −0.03, with z along the axis of Vzz. These counts move charge from anions to cations, so they compare only between sites with like neighbours, and to about 0.03 electron. A positive imbalance makes Vzz more positive, but uneven p orbitals, which aren't counted, often outweigh it.", "The gradient at Pt is what is left of large parts that cancel.", "The gradient at Au is less sure than the known error says. Those of linear gold(I) were 11 to 38% too small, and those of square-planar gold(III) up to 1.9 mm/s off, most of all where the measured one is near zero.", "At Pt, Sb1 and Sb2, a coarser mesh of k-points may change the gradient by up to a quarter, or by 0.04 × 10²¹ V/m² where it is small.", "Where the asymmetry is near 1, Vzz's sign and axis say little."]}, "run_times": {"this_property": ["r²SCAN single point with electric field gradients (12 atoms, 640 k-points): 49 s on 16 vCPUs (Intel Xeon).", "r²SCAN single point with electric field gradients on a coarser k-mesh as a check (12 atoms, 320 k-points): 56 s on 4 vCPUs (Intel Xeon).", "r²SCAN single point (12 atoms, 320 k-points): 18 s on 16 vCPUs (AMD EPYC).", "Together these used 22 vCPU-minutes."]}}